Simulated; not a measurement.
{"formula": "Ti7Sn4", "space_group": "R-3m", "property": "electric field gradients and quadrupole couplings", "method": {"name": "r²SCAN", "program": "dft", "known_error": "In our tests on 74 crystals, none a known magnet or with a U, 83 quadrupole couplings lay typically 10% from the measured ones, but small ones can be far off, and in four salts with nearly degenerate d orbitals Fe's Mössbauer splittings were mostly 1.6 to 3 times too large."}, "notes": ["The gradients are for atoms at rest. Vzz is the tensor's principal value of largest size. A coupling is the size of eQVzz/h, for the isotope's tabulated quadrupole moment Q (Stone, IAEA, INDC(NDS)-0833, 2021). A site's number counts its element's sites in the structure's order.", "Spin–orbit coupling is left out, which can move the gradients at and beside Sn. In our tests it moved some heavy elements' by next to nothing, and Bi's in Bi₂Se₃ by over half.", "The gradients are those of the magnetic state, whose order, uneven filling of the orbitals or slight distortion can give a site a gradient or an asymmetry that the structure's symmetry forbids. Where it makes a site's atoms differ, the largest is given. An NQR line leaves out the hyperfine field of that order, which would split it.", "The remaining notes are on the crystal's structure and ground state.", "r²SCAN can give a metal moments that are too large, or that the real one lacks, and can choose the wrong order."], "caution": "Some of these results are doubtful; see the notes after them.", "values": {"sites": {"Ti1": {"Vzz_1e21_V_per_m2": -4.62, "asymmetry": 0.0, "Vzz_axis": "along c (towards a neighbouring Sn)", "isotope": "49Ti", "quadrupole_coupling_size_MHz": 27.6, "highest_NQR_line_MHz": 5.92}, "Ti2": {"Vzz_1e21_V_per_m2": -3.95, "asymmetry": 0.13, "Vzz_axis": "at 33° to its shortest bond (to Ti)", "isotope": "49Ti", "quadrupole_coupling_size_MHz": 23.6, "highest_NQR_line_MHz": 5.04}, "Sn1": {"Vzz_1e21_V_per_m2": -1.28, "asymmetry": 0.0}, "Sn2": {"Vzz_1e21_V_per_m2": -22.9, "asymmetry": 0.0}}}, "structure": {"cell": {"a": 5.735, "c": 22.25}, "sites": [["Ti", "3a", 0, 0, 0], ["Ti", "18h", 0.1625, 0.8375, 0.4402], ["Sn", "6c", 0, 0, 0.1226], ["Sn", "6c", 0, 0, 0.332]], "relaxed_in": "r²SCAN", "starting_structure": "a calculated one from the Open Quantum Materials Database"}, "ground_state": {"method": "r²SCAN", "program": "dft", "energy_above_hull_meV_per_atom": 30, "magnetic_order": "antiferromagnetic"}, "notes_on_the_results": {"notes": ["At Sn1 and Sn2, a coarser mesh of k-points may change the gradient by up to a quarter, or by 0.04 × 10²¹ V/m² where it is small."]}, "run_times": {"this_property": ["r²SCAN single point with electric field gradients, 2 runs (22 atoms, spin-polarised): 1.7 min (338 k-points) and 3.6 min (578 k-points) on 16 vCPUs."]}}